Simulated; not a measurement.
{"formula": "Zr6MnTe2", "space_group": "P-62m", "property": "surface energy and work function", "of": {"face": "(1 0 -1 0)", "termination": "Zr, with Te at 0.50 Å beneath it as cut"}, "method": {"name": "r²SCAN on a slab", "program": "dft", "known_error": "In our r²SCAN tests on four faces of Fe and Ni, work functions were 0.25 to 1.0 eV too low, and Fe's mean surface energy matched measurement; other magnets' are untested."}, "notes": ["The slab was started in the crystal's magnetic order, and no other was tried at the face.", "The surface stress is rough: in our test on one face of a metal, it went from 0.8 to 1.9 N/m with the mesh and the thickness.", "The moments are sizes, for each element's outermost atoms, however deep those lie. Each is within a sphere whose radius is about 0.4 of its atom's shortest bond, so a change in that bond at the face changes the value by that alone.", "The cut breaks 20.7 Zr–Te (3.00 to 3.01 Å) and 13.8 Zr–Zr (3.30 Å) bonds per nm², for the two new faces together.", "The slab is bare and stoichiometric. A learned potential (PET-OMat) chose its cut and starting positions, from which r²SCAN relaxed it. A reconstruction may have been missed, and no other thickness was tried.", "The values leave out spin–orbit coupling.", "The remaining notes are on the crystal's structure and ground state.", "r²SCAN can give a metal moments that are too large, or that the real one lacks, and can choose the wrong order."], "structure": {"cell": {"a": 7.752, "c": 3.738}, "sites": [["Zr", "3f", 0.4085, 0, 0], ["Zr", "3g", 0.7588, 0, 0.5], ["Mn", "1a", 0, 0, 0], ["Te", "2d", "1/3", "2/3", 0.5]], "relaxed_in": "r²SCAN", "starting_structure": "a calculated one from the Materials Project", "slab": {"atoms": 18, "thickness_A": 13.4, "surface_cell": {"a": 3.74, "b": 7.75, "gamma": 90.0}}}, "values": {"surface_energy_J_per_m2": 1.11, "work_function_eV": 3.51, "tensile_surface_stress_averaged_over_directions_N_per_m": 0.4, "outer_atoms_move_out_from_slab_middle_A": {"Zr": -0.37}, "moment_within_spheres_of_topmost_atoms_μB": {"Mn": 2.7}, "their_moment_within_spheres_in_the_crystal_μB": {"Mn": 2.75}}, "ground_state": {"method": "r²SCAN", "program": "dft", "energy_above_hull_meV_per_atom": 0, "magnetic_order": "ferromagnetic"}, "run_times": {"this_property": ["The learned potential PET-OMat, first guess at the structure, which DFT may not use (9 atoms): 11 s on 4 vCPUs (AMD EPYC).", "The learned potential PET-OMat, screening and relaxations of candidate slabs, 3 runs (at most 96 atoms): from 37 s (1 face) to 2.1 min (9 faces) on 16 vCPUs, summing to 3.9 min.", "r²SCAN relaxation in a fixed cell, 4 runs (spin-polarised, cell with vacuum): from 47 s (18 atoms, 50 k-points, 6 steps) to 4.1 min (27 atoms, 25 k-points, 11 steps) on 16 vCPUs, summing to 10 min.", "r²SCAN single point, 3 runs (spin-polarised, cell with vacuum): from 71 s (18 atoms, 105 k-points) to 3.6 min (27 atoms, 75 k-points) on 16 vCPUs (Intel Xeon), summing to 6.9 min.", "r²SCAN single point, 4 runs (spin-polarised): from 75 s (9 atoms, 882 k-points) to 12 min (27 atoms, 75 k-points, cell with vacuum) on 4 vCPUs, summing to 21 min.", "Together these used 7.1 vCPU-hours.", "These runs were for 4 cuts of its faces together."]}}